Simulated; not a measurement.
{"material": "amorphous Dy₀.₆Er₀.₄O₁.₅ on 4H-SiC", "family": "amorphous insulators on GaN and silicon carbide", "design": {"channel": "4H-SiC", "host": "Dy", "guest": "Er", "share": 0.4, "nitrogen": 0}, "what": "one periodic stack of partly crystallised Dy₀.₆Er₀.₄O₁.₅ and 4H-SiC(0001), with two interfaces", "formula": "Dy23Er15C120H24O69Si120", "method": "Quenched from the melt with the learned potential PET-MAD, and partly relaxed in r²SCAN (our DFT code) with the channel's inner planes held. The barriers use this stack's line-up, HSE06 edges for the channel, and dielectric-dependent PBE0 edges for the vibrating glass. The channel is two mirrored halves, whose backs are capped with hydrogen and face each other across a gap.", "check_against_measurements": {"summary": "Barriers for holes were compared with 18 photoemission values from three groups, mostly of simple oxides on GaN. A change of insulator within one group's values was 0.63 eV off, against 1.03 eV for predicting no change, but among the metal oxides alone it was hardly better than predicting no change. Barriers for electrons failed the same check (1.6 eV off, no better than no change), and oxynitrides, the interface's own dipole and the other properties are unchecked.", "properties": {"barrier for holes": {"bar": "missed, with an error in a change of 0.63 eV, where 0.5 was allowed and predicting no change gives 1.03", "least_change_taken_as_resolved": "0.65 eV"}}, "failed": {"barrier for electrons": "an error in a change of 1.63 eV, against a bar of 0.50 and 1.60 for predicting no change"}}, "known_limit": "Against 12 measured cases on GaN and SiC, ten of this method's conduction edges were within about 0.8 eV, as often high as low. MgO's was about 3 eV too low, and that of an oxide of Al and Ti 1.5 eV too high. So a change in the barrier for electrons between insulators was no better than predicting none. Where our DFT code holds a lanthanide's 4f shell in the core, it uses pslibrary's PAW files with an added f projector. That projector was set by agreement with VASP, so a repeat in VASP isn't wholly independent.", "caveats": ["The learned potential treated Dy as Y. DFT has Dy with its 4f shell in the core, so the edges leave out any 4f levels.", "The learned potential treated Er as Y. DFT has Er with its 4f shell in the core, so the edges leave out any 4f levels.", "By our own rule, a cell is partly crystallised if its cations' strongest Bragg peak is over half a perfect crystal's. Glassy ones have 0.15 to 0.4 of it, and some lie between.", "The hybrid's gaps of these glasses can miss those of real films by about 2 eV either way. Silica's is 9.9 eV against a measured 8.9 (Afanas'ev and Stesmans, 2000), and MgO's barriers on GaN are 2.3 eV for holes and 0.1 for electrons, against a measured 1.2 and 2.8 (Supardan and colleagues, 2019)."], "quench_ps": 13.8, "partly_crystallised": true, "strongest_bragg_peak_of_the_cations": 0.648, "barriers_ev": {"electrons": -0.128, "holes": 2.574}, "r2scan_gap_at_one_k_point_ev": 1.696, "largest_force_left_ev_angstrom": 0.049, "structure_from_learned_potential": {"lattice_angstrom": [[9.228, 5.328, 0.0], [-9.228, 5.328, 0.0], [0.0, 0.0, 48.313]], "sites_fractional": [["Si", 0.0052, 0.5058, 0.5682], ["Si", 0.1699, 0.836, 0.5677], ["Si", 0.002, 0.0011, 0.5671], ["Si", 0.1686, 0.3353, 0.5682], ["Si", 0.3365, 0.6721, 0.5671], ["Si", 0.3368, 0.1715, 0.5671], ["Si", 0.4993, 0.5021, 0.5678], ["Si", 0.6678, 0.8353, 0.5686], ["Si", 0.5019, 0.0043, 0.566], ["Si", 0.6716, 0.339, 0.5669], ["Si", 0.8344, 0.6694, 0.5673], ["Si", 0.8349, 0.1694, 0.568], ["C", 0.1696, 0.6705, 0.5543], ["C", 0.3339, 0.003, 0.5541], ["C", 0.1685, 0.1691, 0.5544], ["C", 0.3338, 0.5027, 0.5546], ["C", 0.5031, 0.837, 0.5542], ["C", 0.5033, 0.3374, 0.5544], ["C", 0.667, 0.6684, 0.5548], ["C", 0.8348, 0.0024, 0.555], ["C", 0.67, 0.171, 0.5542], ["C", 0.8376, 0.5044, 0.5544], ["C", 0.0022, 0.8346, 0.5545], ["C", 0.0018, 0.3361, 0.5552], ["Si", 0.1669, 0.6672, 0.5152], ["Si", 0.3329, 0.0003, 0.5151], ["Si", 0.1668, 0.1671, 0.5153], ["Si", 0.3332, 0.5003, 0.5154], ["Si", 0.5007, 0.8337, 0.5152], ["Si", 0.5006, 0.3341, 0.5152], ["Si", 0.6665, 0.6669, 0.5155], ["Si", 0.8334, 0.0004, 0.5155], ["Si", 0.6675, 0.1675, 0.5151], ["Si", 0.8342, 0.5008, 0.5152], ["Si", 0.0004, 0.8334, 0.5153], ["Si", 0.0003, 0.3337, 0.5156], ["C", 0.1667, 0.5, 0.5022], ["C", 0.3333, 0.8333, 0.5022], ["C", 0.1667, 1.0, 0.5022], ["C", 0.3333, 0.3333, 0.5022], ["C", 0.5, 0.6667, 0.5022], ["C", 0.5, 0.1667, 0.5022], ["C", 0.6667, 0.5, 0.5022], ["C", 0.8333, 0.8333, 0.5022], ["C", 0.6667, 1.0, 0.5022], ["C", 0.8333, 0.3333, 0.5022], ["C", 0.0, 0.6667, 0.5022], ["C", 0.0, 0.1667, 0.5022], ["Si", 0.1667, 0.5, 0.463], ["Si", 0.3333, 0.8333, 0.463], ["Si", 0.1667, 1.0, 0.463], ["Si", 0.3333, 0.3333, 0.463], ["Si", 0.5, 0.6667, 0.463], ["Si", 0.5, 0.1667, 0.463], ["Si", 0.6667, 0.5, 0.463], ["Si", 0.8333, 0.8333, 0.463], ["Si", 0.6667, 1.0, 0.463], ["Si", 0.8333, 0.3333, 0.463], ["Si", 0.0, 0.6667, 0.463], ["Si", 0.0, 0.1667, 0.463], ["C", 0.1667, 0.6667, 0.4499], ["C", 0.3333, 0.0, 0.4499], ["C", 0.1667, 0.1667, 0.4499], ["C", 0.3333, 0.5, 0.4499], ["C", 0.5, 0.8333, 0.4499], ["C", 0.5, 0.3333, 0.4499], ["C", 0.6667, 0.6667, 0.4499], ["C", 0.8333, 0.0, 0.4499], ["C", 0.6667, 0.1667, 0.4499], ["C", 0.8333, 0.5, 0.4499], ["C", 0.0, 0.8333, 0.4499], ["C", 0.0, 0.3333, 0.4499], ["Si", 0.1667, 0.6667, 0.4109], ["Si", 0.3333, 0.0, 0.4109], ["Si", 0.1667, 0.1667, 0.4109], ["Si", 0.3333, 0.5, 0.4109], ["Si", 0.5, 0.8333, 0.4109], ["Si", 0.5, 0.3333, 0.4109], ["Si", 0.6667, 0.6667, 0.4109], ["Si", 0.8333, 0.0, 0.4109], ["Si", 0.6667, 0.1667, 0.4109], ["Si", 0.8333, 0.5, 0.4109], ["Si", 0.0, 0.8333, 0.4109], ["Si", 0.0, 0.3333, 0.4109], ["C", 1.0, 0.5, 0.398], ["C", 0.1667, 0.8333, 0.398], ["C", 0.0, 0.0, 0.398], ["C", 0.1667, 0.3333, 0.398], ["C", 0.3333, 0.6667, 0.398], ["C", 0.3333, 0.1667, 0.398], ["C", 0.5, 0.5, 0.398], ["C", 0.6667, 0.8333, 0.398], ["C", 0.5, 1.0, 0.398], ["C", 0.6667, 0.3333, 0.398], ["C", 0.8333, 0.6667, 0.398], ["C", 0.8333, 0.1667, 0.398], ["Si", 1.0, 0.5, 0.3588], ["Si", 0.1667, 0.8333, 0.3588], ["Si", 0.0, 0.0, 0.3588], ["Si", 0.1667, 0.3333, 0.3588], ["Si", 0.3333, 0.6667, 0.3588], ["Si", 0.3333, 0.1667, 0.3588], ["Si", 0.5, 0.5, 0.3588], ["Si", 0.6667, 0.8333, 0.3588], ["Si", 0.5, 1.0, 0.3588], ["Si", 0.6667, 0.3333, 0.3588], ["Si", 0.8333, 0.6667, 0.3588], ["Si", 0.8333, 0.1667, 0.3588], ["C", 0.1667, 0.6667, 0.3457], ["C", 0.3333, 0.0, 0.3457], ["C", 0.1667, 0.1667, 0.3457], ["C", 0.3333, 0.5, 0.3457], ["C", 0.5, 0.8333, 0.3457], ["C", 0.5, 0.3333, 0.3457], ["C", 0.6667, 0.6667, 0.3457], ["C", 0.8333, 0.0, 0.3457], ["C", 0.6667, 0.1667, 0.3457], ["C", 0.8333, 0.5, 0.3457], ["C", 0.0, 0.8333, 0.3457], ["C", 0.0, 0.3333, 0.3457], ["H", 0.1667, 0.6667, 0.3236], ["H", 0.3333, 0.0, 0.3236], ["H", 0.1667, 0.1667, 0.3236], ["H", 0.3333, 0.5, 0.3236], ["H", 0.5, 0.8333, 0.3236], ["H", 0.5, 0.3333, 0.3236], ["H", 0.6667, 0.6667, 0.3236], ["H", 0.8333, 0.0, 0.3236], ["H", 0.6667, 0.1667, 0.3236], ["H", 0.8333, 0.5, 0.3236], ["H", 0.0, 0.8333, 0.3236], ["H", 0.0, 0.3333, 0.3236], ["Si", 0.9993, 0.5056, 0.999], ["Si", 0.1652, 0.8334, 0.9984], ["Si", 0.9984, 0.0012, 0.9983], ["Si", 0.1679, 0.3366, 0.0078], ["Si", 0.334, 0.6717, 0.9992], ["Si", 0.3382, 0.1712, 0.9996], ["Si", 0.5006, 0.5028, 1.0], ["Si", 0.6679, 0.8426, 0.0006], ["Si", 0.4968, 0.0015, 0.9995], ["Si", 0.6666, 0.3322, 0.9987], ["Si", 0.8306, 0.6691, 0.9981], ["Si", 0.8364, 0.1677, 0.9987], ["C", 0.1661, 0.668, 0.0128], ["C", 0.331, 0.0018, 0.0129], ["C", 0.1679, 0.1683, 0.0126], ["C", 0.3347, 0.5038, 0.0134], ["C", 0.4986, 0.836, 0.0133], ["C", 0.5023, 0.337, 0.0129], ["C", 0.6661, 0.671, 0.0125], ["C", 0.8365, 0.0044, 0.0135], ["C", 0.6684, 0.1672, 0.0124], ["C", 0.8323, 0.5024, 0.0122], ["C", 0.9984, 0.8345, 0.0118], ["C", 0.0003, 0.3375, 0.0125], ["Si", 0.1665, 0.6676, 0.0517], ["Si", 0.333, 0.0001, 0.0517], ["Si", 0.1667, 0.1658, 0.0525], ["Si", 0.3343, 0.5015, 0.0529], ["Si", 0.4996, 0.8342, 0.052], ["Si", 0.5011, 0.3338, 0.0518], ["Si", 0.6673, 0.6675, 0.0517], ["Si", 0.8335, 0.0003, 0.052], ["Si", 0.6667, 0.1663, 0.0515], ["Si", 0.8332, 0.501, 0.0514], ["Si", 0.9992, 0.833, 0.0512], ["Si", 0.999, 0.3341, 0.0526], ["C", 0.1667, 0.5, 0.065], ["C", 0.3333, 0.8333, 0.065], ["C", 0.1667, 1.0, 0.065], ["C", 0.3333, 0.3333, 0.065], ["C", 0.5, 0.6667, 0.065], ["C", 0.5, 0.1667, 0.065], ["C", 0.6667, 0.5, 0.065], ["C", 0.8333, 0.8333, 0.065], ["C", 0.6667, 1.0, 0.065], ["C", 0.8333, 0.3333, 0.065], ["C", 0.0, 0.6667, 0.065], ["C", 0.0, 0.1667, 0.065], ["Si", 0.1667, 0.5, 0.1042], ["Si", 0.3333, 0.8333, 0.1042], ["Si", 0.1667, 1.0, 0.1042], ["Si", 0.3333, 0.3333, 0.1042], ["Si", 0.5, 0.6667, 0.1042], ["Si", 0.5, 0.1667, 0.1042], ["Si", 0.6667, 0.5, 0.1042], ["Si", 0.8333, 0.8333, 0.1042], ["Si", 0.6667, 1.0, 0.1042], ["Si", 0.8333, 0.3333, 0.1042], ["Si", 0.0, 0.6667, 0.1042], ["Si", 0.0, 0.1667, 0.1042], ["C", 0.1667, 0.6667, 0.1173], ["C", 0.3333, 0.0, 0.1173], ["C", 0.1667, 0.1667, 0.1173], ["C", 0.3333, 0.5, 0.1173], ["C", 0.5, 0.8333, 0.1173], ["C", 0.5, 0.3333, 0.1173], ["C", 0.6667, 0.6667, 0.1173], ["C", 0.8333, 0.0, 0.1173], ["C", 0.6667, 0.1667, 0.1173], ["C", 0.8333, 0.5, 0.1173], ["C", 0.0, 0.8333, 0.1173], ["C", 0.0, 0.3333, 0.1173], ["Si", 0.1667, 0.6667, 0.1564], ["Si", 0.3333, 0.0, 0.1564], ["Si", 0.1667, 0.1667, 0.1564], ["Si", 0.3333, 0.5, 0.1564], ["Si", 0.5, 0.8333, 0.1564], ["Si", 0.5, 0.3333, 0.1564], ["Si", 0.6667, 0.6667, 0.1564], ["Si", 0.8333, 0.0, 0.1564], ["Si", 0.6667, 0.1667, 0.1564], ["Si", 0.8333, 0.5, 0.1564], ["Si", 0.0, 0.8333, 0.1564], ["Si", 0.0, 0.3333, 0.1564], ["C", 1.0, 0.5, 0.1693], ["C", 0.1667, 0.8333, 0.1693], ["C", 0.0, 0.0, 0.1693], ["C", 0.1667, 0.3333, 0.1693], ["C", 0.3333, 0.6667, 0.1693], ["C", 0.3333, 0.1667, 0.1693], ["C", 0.5, 0.5, 0.1693], ["C", 0.6667, 0.8333, 0.1693], ["C", 0.5, 1.0, 0.1693], ["C", 0.6667, 0.3333, 0.1693], ["C", 0.8333, 0.6667, 0.1693], ["C", 0.8333, 0.1667, 0.1693], ["Si", 1.0, 0.5, 0.2085], ["Si", 0.1667, 0.8333, 0.2085], ["Si", 0.0, 0.0, 0.2085], ["Si", 0.1667, 0.3333, 0.2085], ["Si", 0.3333, 0.6667, 0.2085], ["Si", 0.3333, 0.1667, 0.2085], ["Si", 0.5, 0.5, 0.2085], ["Si", 0.6667, 0.8333, 0.2085], ["Si", 0.5, 1.0, 0.2085], ["Si", 0.6667, 0.3333, 0.2085], ["Si", 0.8333, 0.6667, 0.2085], ["Si", 0.8333, 0.1667, 0.2085], ["C", 0.1667, 0.6667, 0.2215], ["C", 0.3333, 0.0, 0.2215], ["C", 0.1667, 0.1667, 0.2215], ["C", 0.3333, 0.5, 0.2215], ["C", 0.5, 0.8333, 0.2215], ["C", 0.5, 0.3333, 0.2215], ["C", 0.6667, 0.6667, 0.2215], ["C", 0.8333, 0.0, 0.2215], ["C", 0.6667, 0.1667, 0.2215], ["C", 0.8333, 0.5, 0.2215], ["C", 0.0, 0.8333, 0.2215], ["C", 0.0, 0.3333, 0.2215], ["H", 0.1667, 0.6667, 0.2437], ["H", 0.3333, 0.0, 0.2437], ["H", 0.1667, 0.1667, 0.2437], ["H", 0.3333, 0.5, 0.2437], ["H", 0.5, 0.8333, 0.2437], ["H", 0.5, 0.3333, 0.2437], ["H", 0.6667, 0.6667, 0.2437], ["H", 0.8333, 0.0, 0.2437], ["H", 0.6667, 0.1667, 0.2437], ["H", 0.8333, 0.5, 0.2437], ["H", 0.0, 0.8333, 0.2437], ["H", 0.0, 0.3333, 0.2437], ["O", 0.5297, 0.6075, 0.6586], ["O", 0.3335, 0.6632, 0.9662], ["O", 0.2137, 0.3326, 0.6576], ["Dy", 0.1456, 0.6609, 0.6974], ["O", 0.863, 0.6793, 0.7968], ["O", 0.0989, 0.8352, 0.69], ["O", 0.709, 0.913, 0.6954], ["O", 0.1663, 0.826, 0.9651], ["O", 0.8813, 0.2081, 0.6615], ["O", 0.508, 0.0565, 0.9101], ["Er", 0.8976, 0.6846, 0.7516], ["Dy", 0.0018, 0.8171, 0.6307], ["O", 0.3402, 0.6821, 0.601], ["O", 0.1453, 0.129, 0.7057], ["Er", 0.9519, 0.3924, 0.7458], ["O", 0.1424, 0.0968, 0.8006], ["Dy", 0.6949, 0.1188, 0.6908], ["Dy", 0.5097, 0.173, 0.629], ["O", 0.3447, 0.1809, 0.6011], ["O", 0.9436, 0.4425, 0.6975], ["O", 0.3128, 0.0389, 0.7456], ["O", 0.8487, 0.6628, 0.6603], ["Dy", 0.3356, 0.5134, 0.7542], ["O", 0.8601, 0.1594, 0.9074], ["Er", 0.8664, 0.3557, 0.6302], ["Er", 0.7385, 0.9542, 0.749], ["O", 0.8796, 0.3245, 0.7911], ["O", 0.2917, 0.6577, 0.7808], ["O", 0.1113, 0.3119, 0.759], ["Dy", 0.6684, 0.0367, 0.9373], ["O", 0.855, 0.1745, 0.9655], ["O", 0.0191, 0.5202, 0.8404], ["Dy", 0.3631, 0.8491, 0.7528], ["O", 0.2075, 0.3907, 0.9306], ["O", 0.3438, 0.1798, 0.9662], ["Er", 0.745, 0.4626, 0.6966], ["O", 0.5699, 0.01, 0.6516], ["O", 0.6181, 0.4979, 0.918], ["Dy", 0.7029, 0.1259, 0.8106], ["O", 0.7672, 0.6556, 0.7152], ["Dy", 0.037, 0.1612, 0.9316], ["O", 0.6781, 0.3582, 0.654], ["Er", 0.7731, 0.9955, 0.6341], ["O", 0.5864, 0.8231, 0.9118], ["Er", 0.2364, 0.5978, 0.8223], ["Er", 0.3904, 0.3408, 0.9322], ["Dy", 0.6631, 0.5474, 0.6329], ["O", 0.2931, 0.6743, 0.6603], ["O", 0.3876, 0.3302, 0.7637], ["Er", 0.3344, 0.5238, 0.6317], ["O", 0.3092, 0.7732, 0.8504], ["O", 0.8225, 0.0096, 0.7927], ["Dy", 0.17, 0.5785, 0.9354], ["O", 0.8139, 0.6625, 0.964], ["O", 0.8309, 0.1722, 0.6026], ["Dy", 0.8109, 0.4591, 0.8145], ["O", 0.0046, 0.9959, 0.601], ["O", 0.1742, 0.8348, 0.6021], ["O", 0.8456, 0.1709, 0.7268], ["O", 0.297, 0.0414, 0.65], ["Dy", 0.8859, 0.3025, 0.8725], ["Dy", 0.1695, 0.158, 0.6301], ["Dy", 0.6376, 0.6902, 0.9392], ["O", 0.9917, 0.8171, 0.8523], ["Er", 0.9038, 0.8637, 0.6941], ["O", 0.0852, 0.6558, 0.7425], ["O", 0.2442, 0.7796, 0.9079], ["O", 0.9002, 0.1682, 0.8397], ["O", 0.8346, 0.6719, 0.6015], ["Dy", 0.3039, 0.0355, 0.6969], ["O", 0.7674, 0.4346, 0.7464], ["Dy", 0.5474, 0.2343, 0.754], ["O", 0.1756, 0.3332, 0.6021], ["Dy", 0.0812, 0.2913, 0.6924], ["O", 0.4984, 0.0108, 0.5997], ["O", 0.7186, 0.2786, 0.8448], ["Dy", 0.3507, 0.8456, 0.6301], ["O", 0.5624, 0.219, 0.707], ["Er", 0.0836, 0.7022, 0.8717], ["O", 0.4894, 0.003, 0.966], ["O", 0.6699, 0.8379, 0.6022], ["Dy", 0.1517, 0.1153, 0.7505], ["Dy", 0.8021, 0.4875, 0.9367], ["O", 0.6662, 0.3271, 0.9653], ["O", 0.9636, 0.5124, 0.9023], ["Dy", 0.4505, 0.8704, 0.8868], ["Er", 0.9411, 0.8886, 0.8166], ["O", 0.9586, 0.9759, 0.6526], ["O", 0.0097, 0.5104, 0.602], ["O", 0.6726, 0.8626, 0.9672], ["O", 0.489, 0.5064, 0.9665], ["O", 0.9928, 0.5037, 0.9651], ["O", 0.2519, 0.5153, 0.7128], ["O", 0.6791, 0.3455, 0.6012], ["O", 0.5142, 0.7472, 0.7412], ["O", 0.5761, 0.0374, 0.7686], ["Er", 0.0347, 0.2384, 0.8037], ["Er", 0.3073, 0.9937, 0.9363], ["O", 0.4926, 0.501, 0.6018], ["O", 0.0054, 0.0153, 0.9654], ["O", 0.2218, 0.1297, 0.917], ["O", 0.374, 0.8619, 0.7072], ["Er", 0.3694, 0.2809, 0.8067], ["Dy", 0.4838, 0.7229, 0.6933], ["O", 0.2667, 0.408, 0.8176], ["O", 0.579, 0.292, 0.7998], ["O", 0.9329, 0.9136, 0.7446]]}, "structure_after_r2scan": {"lattice_angstrom": [[9.228, 5.328, 0.0], [-9.228, 5.328, 0.0], [0.0, 0.0, 48.313]], "sites_fractional": [["Si", 0.0024, 0.5013, 0.5685], ["Si", 0.1694, 0.8319, 0.5675], ["Si", 0.9986, 0.9976, 0.5671], ["Si", 0.1674, 0.331, 0.5685], ["Si", 0.3343, 0.666, 0.5669], ["Si", 0.3362, 0.1671, 0.5673], ["Si", 0.4987, 0.4986, 0.5678], ["Si", 0.6651, 0.831, 0.5682], ["Si", 0.4996, 0.9988, 0.5659], ["Si", 0.6692, 0.334, 0.5672], ["Si", 0.8311, 0.6647, 0.5669], ["Si", 0.8327, 0.1652, 0.5675], ["C", 0.1675, 0.6657, 0.5545], ["C", 0.3329, 0.9996, 0.554], ["C", 0.1672, 0.1649, 0.5549], ["C", 0.3325, 0.4981, 0.5547], ["C", 0.5004, 0.8323, 0.5541], ["C", 0.5019, 0.3337, 0.5546], ["C", 0.6653, 0.6652, 0.5545], ["C", 0.8327, 0.999, 0.5547], ["C", 0.6676, 0.1667, 0.5543], ["C", 0.8353, 0.5002, 0.5546], ["C", 0.0006, 0.8315, 0.5549], ["C", 0.0007, 0.3327, 0.5555], ["Si", 0.1665, 0.6663, 0.5153], ["Si", 0.3328, 0.9998, 0.5151], ["Si", 0.1668, 0.1664, 0.5154], ["Si", 0.333, 0.4995, 0.5154], ["Si", 0.5001, 0.8329, 0.5151], ["Si", 0.5004, 0.3335, 0.5153], ["Si", 0.6661, 0.6663, 0.5154], ["Si", 0.833, 0.9998, 0.5154], ["Si", 0.667, 0.1668, 0.5151], ["Si", 0.8337, 0.4999, 0.5154], ["Si", 0.0002, 0.8329, 0.5154], ["Si", 0.0003, 0.3333, 0.5157], ["C", 0.1667, 0.5, 0.5022], ["C", 0.3333, 0.8333, 0.5022], ["C", 0.1667, 1.0, 0.5022], ["C", 0.3333, 0.3333, 0.5022], ["C", 0.5, 0.6667, 0.5022], ["C", 0.5, 0.1667, 0.5022], ["C", 0.6667, 0.5, 0.5022], ["C", 0.8333, 0.8333, 0.5022], ["C", 0.6667, 1.0, 0.5022], ["C", 0.8333, 0.3333, 0.5022], ["C", 0.0, 0.6667, 0.5022], ["C", 0.0, 0.1667, 0.5022], ["Si", 0.1667, 0.5, 0.463], ["Si", 0.3333, 0.8333, 0.463], ["Si", 0.1667, 1.0, 0.463], ["Si", 0.3333, 0.3333, 0.463], ["Si", 0.5, 0.6667, 0.463], ["Si", 0.5, 0.1667, 0.463], ["Si", 0.6667, 0.5, 0.463], ["Si", 0.8333, 0.8333, 0.463], ["Si", 0.6667, 1.0, 0.463], ["Si", 0.8333, 0.3333, 0.463], ["Si", 0.0, 0.6667, 0.463], ["Si", 0.0, 0.1667, 0.463], ["C", 0.1667, 0.6667, 0.4499], ["C", 0.3333, 0.0, 0.4499], ["C", 0.1667, 0.1667, 0.4499], ["C", 0.3333, 0.5, 0.4499], ["C", 0.5, 0.8333, 0.4499], ["C", 0.5, 0.3333, 0.4499], ["C", 0.6667, 0.6667, 0.4499], ["C", 0.8333, 0.0, 0.4499], ["C", 0.6667, 0.1667, 0.4499], ["C", 0.8333, 0.5, 0.4499], ["C", 0.0, 0.8333, 0.4499], ["C", 0.0, 0.3333, 0.4499], ["Si", 0.1667, 0.6667, 0.4109], ["Si", 0.3333, 0.0, 0.4109], ["Si", 0.1667, 0.1667, 0.4109], ["Si", 0.3333, 0.5, 0.4109], ["Si", 0.5, 0.8333, 0.4109], ["Si", 0.5, 0.3333, 0.4109], ["Si", 0.6667, 0.6667, 0.4109], ["Si", 0.8333, 0.0, 0.4109], ["Si", 0.6667, 0.1667, 0.4109], ["Si", 0.8333, 0.5, 0.4109], ["Si", 0.0, 0.8333, 0.4109], ["Si", 0.0, 0.3333, 0.4109], ["C", 1.0, 0.5, 0.398], ["C", 0.1667, 0.8333, 0.398], ["C", 0.0, 0.0, 0.398], ["C", 0.1667, 0.3333, 0.398], ["C", 0.3333, 0.6667, 0.398], ["C", 0.3333, 0.1667, 0.398], ["C", 0.5, 0.5, 0.398], ["C", 0.6667, 0.8333, 0.398], ["C", 0.5, 1.0, 0.398], ["C", 0.6667, 0.3333, 0.398], ["C", 0.8333, 0.6667, 0.398], ["C", 0.8333, 0.1667, 0.398], ["Si", 1.0, 0.5, 0.3588], ["Si", 0.1667, 0.8333, 0.3588], ["Si", 0.0, 0.0, 0.3588], ["Si", 0.1667, 0.3333, 0.3588], ["Si", 0.3333, 0.6667, 0.3588], ["Si", 0.3333, 0.1667, 0.3588], ["Si", 0.5, 0.5, 0.3588], ["Si", 0.6667, 0.8333, 0.3588], ["Si", 0.5, 1.0, 0.3588], ["Si", 0.6667, 0.3333, 0.3588], ["Si", 0.8333, 0.6667, 0.3588], ["Si", 0.8333, 0.1667, 0.3588], ["C", 0.1667, 0.6667, 0.3457], ["C", 0.3333, 0.0, 0.3457], ["C", 0.1667, 0.1667, 0.3457], ["C", 0.3333, 0.5, 0.3457], ["C", 0.5, 0.8333, 0.3457], ["C", 0.5, 0.3333, 0.3457], ["C", 0.6667, 0.6667, 0.3457], ["C", 0.8333, 0.0, 0.3457], ["C", 0.6667, 0.1667, 0.3457], ["C", 0.8333, 0.5, 0.3457], ["C", 0.0, 0.8333, 0.3457], ["C", 0.0, 0.3333, 0.3457], ["H", 0.1667, 0.6667, 0.3236], ["H", 0.3333, 0.0, 0.3236], ["H", 0.1667, 0.1667, 0.3236], ["H", 0.3333, 0.5, 0.3236], ["H", 0.5, 0.8333, 0.3236], ["H", 0.5, 0.3333, 0.3236], ["H", 0.6667, 0.6667, 0.3236], ["H", 0.8333, 0.0, 0.3236], ["H", 0.6667, 0.1667, 0.3236], ["H", 0.8333, 0.5, 0.3236], ["H", 0.0, 0.8333, 0.3236], ["H", 0.0, 0.3333, 0.3236], ["Si", 0.9983, 0.5032, 0.999], ["Si", 0.1645, 0.8312, 0.9983], ["Si", 0.9977, 0.9988, 0.9984], ["Si", 0.1668, 0.3344, 0.0073], ["Si", 0.3331, 0.6688, 0.9994], ["Si", 0.3368, 0.1679, 0.9998], ["Si", 0.4978, 0.4989, 0.0004], ["Si", 0.6671, 0.8398, 0.0005], ["Si", 0.4961, 0.9995, 0.9994], ["Si", 0.6652, 0.3299, 0.9987], ["Si", 0.8296, 0.6665, 0.9979], ["Si", 0.835, 0.1652, 0.9984], ["C", 0.1655, 0.6662, 0.0125], ["C", 0.3303, 0.9994, 0.0128], ["C", 0.1671, 0.1664, 0.0125], ["C", 0.3333, 0.5016, 0.0136], ["C", 0.4982, 0.8342, 0.013], ["C", 0.501, 0.3341, 0.0129], ["C", 0.6649, 0.6684, 0.0121], ["C", 0.8355, 0.0021, 0.0133], ["C", 0.6674, 0.1654, 0.0121], ["C", 0.8312, 0.5003, 0.0119], ["C", 0.9976, 0.832, 0.0115], ["C", 0.999, 0.3352, 0.0122], ["Si", 0.1663, 0.6671, 0.0516], ["Si", 0.3329, 0.9996, 0.0517], ["Si", 0.1667, 0.1658, 0.0525], ["Si", 0.3338, 0.5009, 0.0529], ["Si", 0.4994, 0.8339, 0.0518], ["Si", 0.5009, 0.3333, 0.0518], ["Si", 0.667, 0.667, 0.0516], ["Si", 0.8333, 1.0, 0.0519], ["Si", 0.6666, 0.1658, 0.0514], ["Si", 0.833, 0.5007, 0.0513], ["Si", 0.9989, 0.8324, 0.0511], ["Si", 0.999, 0.3336, 0.0525], ["C", 0.1667, 0.5, 0.065], ["C", 0.3333, 0.8333, 0.065], ["C", 0.1667, 1.0, 0.065], ["C", 0.3333, 0.3333, 0.065], ["C", 0.5, 0.6667, 0.065], ["C", 0.5, 0.1667, 0.065], ["C", 0.6667, 0.5, 0.065], ["C", 0.8333, 0.8333, 0.065], ["C", 0.6667, 1.0, 0.065], ["C", 0.8333, 0.3333, 0.065], ["C", 0.0, 0.6667, 0.065], ["C", 0.0, 0.1667, 0.065], ["Si", 0.1667, 0.5, 0.1042], ["Si", 0.3333, 0.8333, 0.1042], ["Si", 0.1667, 1.0, 0.1042], ["Si", 0.3333, 0.3333, 0.1042], ["Si", 0.5, 0.6667, 0.1042], ["Si", 0.5, 0.1667, 0.1042], ["Si", 0.6667, 0.5, 0.1042], ["Si", 0.8333, 0.8333, 0.1042], ["Si", 0.6667, 1.0, 0.1042], ["Si", 0.8333, 0.3333, 0.1042], ["Si", 0.0, 0.6667, 0.1042], ["Si", 0.0, 0.1667, 0.1042], ["C", 0.1667, 0.6667, 0.1173], ["C", 0.3333, 0.0, 0.1173], ["C", 0.1667, 0.1667, 0.1173], ["C", 0.3333, 0.5, 0.1173], ["C", 0.5, 0.8333, 0.1173], ["C", 0.5, 0.3333, 0.1173], ["C", 0.6667, 0.6667, 0.1173], ["C", 0.8333, 0.0, 0.1173], ["C", 0.6667, 0.1667, 0.1173], ["C", 0.8333, 0.5, 0.1173], ["C", 0.0, 0.8333, 0.1173], ["C", 0.0, 0.3333, 0.1173], ["Si", 0.1667, 0.6667, 0.1564], ["Si", 0.3333, 0.0, 0.1564], ["Si", 0.1667, 0.1667, 0.1564], ["Si", 0.3333, 0.5, 0.1564], ["Si", 0.5, 0.8333, 0.1564], ["Si", 0.5, 0.3333, 0.1564], ["Si", 0.6667, 0.6667, 0.1564], ["Si", 0.8333, 0.0, 0.1564], ["Si", 0.6667, 0.1667, 0.1564], ["Si", 0.8333, 0.5, 0.1564], ["Si", 0.0, 0.8333, 0.1564], ["Si", 0.0, 0.3333, 0.1564], ["C", 1.0, 0.5, 0.1693], ["C", 0.1667, 0.8333, 0.1693], ["C", 0.0, 0.0, 0.1693], ["C", 0.1667, 0.3333, 0.1693], ["C", 0.3333, 0.6667, 0.1693], ["C", 0.3333, 0.1667, 0.1693], ["C", 0.5, 0.5, 0.1693], ["C", 0.6667, 0.8333, 0.1693], ["C", 0.5, 1.0, 0.1693], ["C", 0.6667, 0.3333, 0.1693], ["C", 0.8333, 0.6667, 0.1693], ["C", 0.8333, 0.1667, 0.1693], ["Si", 1.0, 0.5, 0.2085], ["Si", 0.1667, 0.8333, 0.2085], ["Si", 0.0, 0.0, 0.2085], ["Si", 0.1667, 0.3333, 0.2085], ["Si", 0.3333, 0.6667, 0.2085], ["Si", 0.3333, 0.1667, 0.2085], ["Si", 0.5, 0.5, 0.2085], ["Si", 0.6667, 0.8333, 0.2085], ["Si", 0.5, 1.0, 0.2085], ["Si", 0.6667, 0.3333, 0.2085], ["Si", 0.8333, 0.6667, 0.2085], ["Si", 0.8333, 0.1667, 0.2085], ["C", 0.1667, 0.6667, 0.2215], ["C", 0.3333, 0.0, 0.2215], ["C", 0.1667, 0.1667, 0.2215], ["C", 0.3333, 0.5, 0.2215], ["C", 0.5, 0.8333, 0.2215], ["C", 0.5, 0.3333, 0.2215], ["C", 0.6667, 0.6667, 0.2215], ["C", 0.8333, 0.0, 0.2215], ["C", 0.6667, 0.1667, 0.2215], ["C", 0.8333, 0.5, 0.2215], ["C", 0.0, 0.8333, 0.2215], ["C", 0.0, 0.3333, 0.2215], ["H", 0.1667, 0.6667, 0.2437], ["H", 0.3333, 0.0, 0.2437], ["H", 0.1667, 0.1667, 0.2437], ["H", 0.3333, 0.5, 0.2437], ["H", 0.5, 0.8333, 0.2437], ["H", 0.5, 0.3333, 0.2437], ["H", 0.6667, 0.6667, 0.2437], ["H", 0.8333, 0.0, 0.2437], ["H", 0.6667, 0.1667, 0.2437], ["H", 0.8333, 0.5, 0.2437], ["H", 0.0, 0.8333, 0.2437], ["H", 0.0, 0.3333, 0.2437], ["O", 0.5268, 0.5879, 0.6583], ["O", 0.3329, 0.6586, 0.9661], ["O", 0.2204, 0.3199, 0.6573], ["Dy", 0.138, 0.6338, 0.6976], ["O", 0.8592, 0.6506, 0.7936], ["O", 0.089, 0.8094, 0.6949], ["O", 0.7025, 0.8844, 0.6976], ["O", 0.167, 0.8237, 0.9649], ["O", 0.8839, 0.1914, 0.6603], ["O", 0.5003, 0.0408, 0.9099], ["Er", 0.8937, 0.6535, 0.7494], ["Dy", 0.9976, 0.8052, 0.6288], ["O", 0.3367, 0.6681, 0.601], ["O", 0.1604, 0.1187, 0.7057], ["Er", 0.9449, 0.3607, 0.7454], ["O", 0.136, 0.0633, 0.7994], ["Dy", 0.6983, 0.0931, 0.6899], ["Dy", 0.507, 0.1556, 0.6295], ["O", 0.3452, 0.1718, 0.6016], ["O", 0.936, 0.413, 0.6981], ["O", 0.3077, 0.008, 0.746], ["O", 0.8532, 0.6512, 0.6591], ["Dy", 0.3274, 0.4811, 0.7549], ["O", 0.8552, 0.1366, 0.9064], ["Er", 0.8625, 0.3401, 0.6294], ["Er", 0.7339, 0.9244, 0.7476], ["O", 0.8745, 0.2939, 0.79], ["O", 0.285, 0.6251, 0.7817], ["O", 0.1035, 0.2812, 0.7583], ["Dy", 0.6634, 0.023, 0.9375], ["O", 0.8507, 0.1688, 0.9649], ["O", 0.0127, 0.4895, 0.8393], ["Dy", 0.3594, 0.8166, 0.7531], ["O", 0.2065, 0.3811, 0.9312], ["O", 0.342, 0.1721, 0.9661], ["Er", 0.7363, 0.4236, 0.6975], ["O", 0.5738, 0.9899, 0.6507], ["O", 0.6107, 0.4853, 0.918], ["Dy", 0.7025, 0.098, 0.8101], ["O", 0.7573, 0.6174, 0.7139], ["Dy", 0.0358, 0.1515, 0.9316], ["O", 0.6796, 0.3401, 0.6544], ["Er", 0.7841, 0.9888, 0.6317], ["O", 0.5728, 0.8054, 0.9123], ["Er", 0.2265, 0.5592, 0.8226], ["Er", 0.3878, 0.3319, 0.9335], ["Dy", 0.6623, 0.5283, 0.6328], ["O", 0.286, 0.6505, 0.6599], ["O", 0.3788, 0.2959, 0.7635], ["Er", 0.3354, 0.5103, 0.631], ["O", 0.2982, 0.7282, 0.8512], ["O", 0.8237, 0.9803, 0.7918], ["Dy", 0.1685, 0.5697, 0.9361], ["O", 0.8107, 0.6559, 0.9635], ["O", 0.8278, 0.1643, 0.6023], ["Dy", 0.8058, 0.4301, 0.8132], ["O", 0.9937, 0.9911, 0.6014], ["O", 0.1758, 0.8295, 0.6019], ["O", 0.8369, 0.1407, 0.7275], ["O", 0.2932, 0.0169, 0.6502], ["Dy", 0.8816, 0.279, 0.8718], ["Dy", 0.1694, 0.145, 0.6298], ["Dy", 0.6294, 0.6771, 0.94], ["O", 0.9862, 0.7782, 0.8488], ["Er", 0.8888, 0.8231, 0.6926], ["O", 0.0763, 0.6185, 0.7426], ["O", 0.2325, 0.7633, 0.9072], ["O", 0.8988, 0.1466, 0.8383], ["O", 0.8268, 0.6638, 0.6012], ["Dy", 0.2988, 0.008, 0.6973], ["O", 0.7623, 0.4032, 0.7458], ["Dy", 0.5411, 0.1995, 0.7541], ["O", 0.1749, 0.3249, 0.6025], ["Dy", 0.0869, 0.2707, 0.6918], ["O", 0.4937, 0.9992, 0.5996], ["O", 0.7148, 0.2496, 0.8435], ["Dy", 0.3497, 0.8289, 0.6299], ["O", 0.5596, 0.1876, 0.7066], ["Er", 0.0781, 0.671, 0.8707], ["O", 0.4876, 0.999, 0.9658], ["O", 0.6658, 0.8323, 0.6018], ["Dy", 0.1439, 0.083, 0.7495], ["Dy", 0.7993, 0.48, 0.9367], ["O", 0.6633, 0.3237, 0.9651], ["O", 0.9562, 0.4906, 0.9006], ["Dy", 0.4393, 0.8516, 0.8873], ["Er", 0.9389, 0.8551, 0.8138], ["O", 0.9578, 0.959, 0.6534], ["O", 0.0018, 0.5018, 0.6026], ["O", 0.6711, 0.856, 0.9669], ["O", 0.4825, 0.4971, 0.9668], ["O", 0.991, 0.5004, 0.9649], ["O", 0.248, 0.4896, 0.7129], ["O", 0.6755, 0.3352, 0.6017], ["O", 0.5068, 0.7176, 0.7416], ["O", 0.5723, 0.0061, 0.768], ["Er", 0.027, 0.2024, 0.8023], ["Er", 0.3073, 0.9888, 0.9369], ["O", 0.4938, 0.4958, 0.6018], ["O", 0.0057, 0.0105, 0.9653], ["O", 0.2242, 0.1243, 0.9167], ["O", 0.3646, 0.829, 0.7075], ["Er", 0.3588, 0.2455, 0.8056], ["Dy", 0.4746, 0.6944, 0.6936], ["O", 0.2581, 0.3725, 0.8153], ["O", 0.5716, 0.261, 0.7992], ["O", 0.9242, 0.881, 0.7424]]}, "definitions": "The barrier for holes is the channel's valence edge less the insulator's, and that for electrons is the insulator's conduction edge less the channel's. By our own rule, the glass's valence edge passes over one filled level for every 20 anions, which in oxides usually puts it 0.2 to 0.7 eV under the highest, and with nitrogen can put it further. Its conduction edge passes over up to as many empty levels that are spread over fewer than ten atoms.", "run_times": ["r²SCAN and HSE06 on the channel's crystal in our DFT code (8 atoms): 8 s on 16 vCPUs (Intel Xeon).", "melt, quench and vibrations of the glass with PET-MAD, 6 runs (100 atoms): 911 to 1,577 s each on 4 vCPUs (AMD EPYC, Intel Xeon).", "r²SCAN relaxation of the glass in our DFT code, 6 runs (100 atoms): 130 to 824 s each on 16 vCPUs (Intel Xeon).", "levels of the glass in our DFT code, once with HSE06 and twice with dielectric-dependent PBE0, 6 runs (100 atoms): 426 to 538 s each on 16 vCPUs (Intel Xeon).", "melt and quench of the insulator on the channel with PET-MAD, 10 runs (275 atoms): 798 to 2,029 s each on 16 vCPUs (AMD EPYC, Intel Xeon).", "r²SCAN relaxation of the stack in our DFT code, 10 runs (371 atoms): 338 to 924 s each on 16 vCPUs (Intel Xeon)."]}